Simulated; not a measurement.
{"formula": "Tl2SeBr6", "space_group": "I4/m", "property": "relaxed structure and formation energy", "method": {"name": "r²SCAN+rVV10", "program": "our DFT code"}, "notes": ["A learned potential took the relaxation's first steps, and DFT finished it. No distortion of lower symmetry was looked for, except any that an order of spins or orbitals brings, so the crystal may be unstable against one.", "The values with spin–orbit coupling rest on a further run, with no atom moved. All the others leave it out. In our tests on six compounds, our DFT code and VASP differed by 0.01 eV per atom on average in the coupling's effect on the formation energy.", "The hull is built from a list of measured and predicted phases of these elements, in the same method. Most of those were relaxed by a learned potential and then loosely by DFT, which in a few left the potential's cell as it was.", "Without spin–orbit coupling, which lowers free atoms of Tl, Pb, Bi and Po, the cohesive energy is too high.", "A label such as Br1 counts that element's sites, in the structure's order.", "The formation energy is relative to hcp Tl, trigonal Se and solid Br₂.", "Without spin–orbit coupling, the gap in r²SCAN+rVV10 of a halide of Tl or Pb is typically about 10% too narrow."], "structure": {"cell": {"a": 7.174, "c": 10.601}, "sites": [["Tl", "4d", 0, 0.5, 0.25], ["Se", "2a", 0, 0, 0], ["Br", "4e", 0, 0, 0.2436], ["Br", "8h", 0.2165, 0.2862, 0]], "relaxed_in": "r²SCAN+rVV10", "before_relaxation": {"source": "a calculated one, made by putting other elements into a structure from the Materials Project or the Crystallography Open Database and relaxing it with the learned potential PET-OMat", "space_group": "I4/m", "cell": {"a": 7.464, "c": 10.877}, "sites": [["Tl", "4d", 0, 0.5, 0.25], ["Se", "2a", 0, 0, 0], ["Br", "4e", 0, 0, 0.2393], ["Br", "8h", 0.1979, 0.2875, 0]]}}, "values": {"formation_energy_eV_per_atom": -0.555, "energy_above_hull_meV_per_atom": 0, "cohesive_energy_eV_per_atom": 2.37, "band_gap_eV": 1.83, "gap_is_direct": false, "least_direct_gap_eV": 2.11, "density_g_per_cm3": 5.89, "volume_Å3_per_atom": 30.31, "magnetic_order": "none", "formation_energy_with_spin_orbit_eV_per_atom": -0.512, "band_gap_with_spin_orbit_eV": 1.77, "least_direct_gap_with_spin_orbit_eV": 2.04, "dimensions_of_bonding": 3, "is_polar": false, "nearest_neighbours_Å": {"Se–Br": 2.57, "Tl–Br": 3.43}, "neighbours": {"Tl": "12 Br (4 at 3.43, 4 at 3.59 and 4 at 3.92 Å) [TlBr₁₂ cuboctahedron]", "Se": "6 Br (4 at 2.57 and 2 at 2.58 Å) [SeBr₆ octahedron]", "Br1": "1 Se at 2.58 Å and 4 Tl at 3.59 Å", "Br2": "1 Se at 2.57 Å and 4 Tl (2 at 3.43 and 2 at 3.92 Å)"}, "lowest_mixture_of_other_formulas": [{"formula": "Tl2Br3", "space_group": "C2/c", "share_of_atoms": 0.556, "formation_energy_eV_per_atom": -0.826, "structure_is_from": "the Materials Project"}, {"formula": "SeBr4", "space_group": "C2/c", "share_of_atoms": 0.417, "formation_energy_eV_per_atom": -0.154, "structure_is_by_analogy": true}, {"formula": "Se", "share_of_atoms": 0.028}], "energy_above_that_mixture_meV_per_atom": -32}, "notes_on_the_results": {"notes": ["Through its 12 Br, Tl shares faces with 6 Tl and 4 Se, and corners with 12 Tl. Through its 6 Br, Se shares faces with 8 Tl.", "Another structure of this formula, one from OQMD in space group P2_1/c, is level with the crystal, and has nearly the same volume.", "No moments survive from a start with parallel spins.", "The band gap is indirect, from a point near k = (0, 0, 0.64) to the zone-boundary point k = (0.5, 0, 0.5). The least direct gap lies at a point near k = (0.43, 0.01, 0.44). Here k is in the reciprocal axes of the conventional cell."], "on_the_method": {"known_error": "On compounds with a large volume per atom in our tests, it missed measured formation enthalpies by 0.06 eV per atom and volumes by 1.7% on average. Its competing phases and elements may have used any of our builds. Put on one zero, their energies agreed within 0.13 meV per atom in nine of ten, but about one magnetic run in fifty ended in another state."}}, "run_times": {"relaxation_and_ground_state": ["Our DFT code, r²SCAN+rVV10 single point, 2 runs (9 atoms): 4 s (3×3×3 k-mesh) and 19 s (4×4×4 k-mesh, spin-polarised) on 4 vCPUs.", "Our DFT code, r²SCAN+rVV10 relaxation, 2 runs (9 atoms): 5 s (144 k-points, 2 steps) and 7 s (4×4×4 k-mesh, 7 steps) on 16 vCPUs.", "Our DFT code, r²SCAN+rVV10 single point with band energies (9 atoms, 4×4×4 k-mesh, bands at 54 k-points): 6 s on 16 vCPUs (AMD EPYC).", "Our DFT code, r²SCAN+rVV10 single point with band energies, 3 runs (9 atoms, 4×4×4 k-mesh): from 7 s (bands at 17 k-points) to 18 s (bands at 39 k-points) on 4 vCPUs, summing to 38 s.", "Our DFT code, r²SCAN+rVV10+SOC single point with band energies (9 atoms, 3×3×3 k-mesh, bands at 11 k-points): 6 s on 16 vCPUs (AMD EPYC).", "Together these used 10 vCPU-minutes."]}}